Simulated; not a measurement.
{"formula": "Sr7CaRh2O12", "space_group": "R32", "property": "electric field gradients and quadrupole couplings", "method": {"name": "r²SCAN", "program": "dft", "known_error": "In our tests on 74 crystals, none a known magnet or with a U, 83 quadrupole couplings lay typically 10% from the measured ones, but small ones can be far off, and in four salts with nearly degenerate d orbitals Fe's Mössbauer splittings were mostly 1.6 to 3 times too large."}, "notes": ["The gradients are for atoms at rest. Vzz is the tensor's principal value of largest size. A coupling is the size of eQVzz/h, for the isotope's tabulated quadrupole moment Q (Stone, IAEA, INDC(NDS)-0833, 2021). A site's number counts its element's sites in the structure's order.", "The remaining notes are on the crystal's structure and ground state.", "r²SCAN can choose the wrong magnetic order, or give one to a crystal that really has none."], "caution": "The crystal's structure or ground state is in some doubt; see the notes after the results.", "structure": {"cell": {"a": 9.723, "c": 11.646}, "sites": [["Sr", "3a", 0, 0, 0], ["Sr", "9d", 0.3672, 0, 0], ["Sr", "9e", 0.635, 0, 0.5], ["Ca", "3b", 0, 0, 0.5], ["Rh", "6c", 0, 0, 0.2536], ["O", "18f", 0.0252, 0.1828, 0.1523], ["O", "18f", 0.025, 0.8445, 0.6436]], "relaxed_in": "r²SCAN", "starting_structure": "a guess, made by putting other elements into another crystal's structure, and relaxing or resizing it with learned potentials"}, "values": {"sites": {"Sr1": {"Vzz_1e21_V_per_m2": -18.3, "asymmetry": 0.05, "isotope": "87Sr", "quadrupole_coupling_size_MHz": 135, "highest_NQR_line_MHz": 22.5}, "Sr2": {"Vzz_1e21_V_per_m2": -8.61, "asymmetry": 0.0, "isotope": "87Sr", "quadrupole_coupling_size_MHz": 63.5, "highest_NQR_line_MHz": 10.6}, "Sr3": {"Vzz_1e21_V_per_m2": -6.07, "asymmetry": 0.73, "isotope": "87Sr", "quadrupole_coupling_size_MHz": 44.8, "highest_NQR_line_MHz": 7.13}, "Ca": {"Vzz_1e21_V_per_m2": -5.71, "asymmetry": 0.08, "isotope": "43Ca", "quadrupole_coupling_size_MHz": 5.63, "highest_NQR_line_MHz": 1.21}, "Rh": {"Vzz_1e21_V_per_m2": -16.6, "asymmetry": 0.28}, "O1": {"Vzz_1e21_V_per_m2": 9.79, "asymmetry": 0.2, "Vzz_axis": "towards a neighbouring Rh", "isotope": "17O", "quadrupole_coupling_size_MHz": 6.06, "highest_NQR_line_MHz": 1.8}, "O2": {"Vzz_1e21_V_per_m2": 9.37, "asymmetry": 0.1, "Vzz_axis": "towards a neighbouring Rh", "isotope": "17O", "quadrupole_coupling_size_MHz": 5.8, "highest_NQR_line_MHz": 1.74}}}, "ground_state": {"method": "r²SCAN", "program": "dft", "energy_above_hull_meV_per_atom": 2, "magnetic_order": "ferromagnetic"}, "notes_on_the_results": {"notes": ["By Löwdin's projections, O1's p orbital along the axis of Vzz holds 1.50 electrons, and the two across it 1.73 each on average; O2's p orbital along the axis of Vzz holds 1.50 electrons, and the two across it 1.73 each on average. These counts move charge from anions to cations, so they compare only between sites with like neighbours, and to about 0.03 electron. In our tests such counts followed large changes of a gradient, but not always those of about 10%.", "The gradients are those of the magnetic state, whose order, uneven filling of the orbitals or slight distortion can give a site a gradient or an asymmetry that the structure's symmetry forbids. Where it makes a site's atoms differ, the largest is given. Vzz runs from +8.35 to +9.79 at O1, from +8.01 to +9.37 at O2, from −8.61 to −7.46 at Sr2 and from −6.07 to −5.56 at Sr3. An NQR line leaves out the hyperfine field of that order, which would split it.", "The remaining notes are on the crystal's structure and ground state.", "A distortion to a lower symmetry strains the crystal by up to 0.8% and shifts atoms by up to 0.04 Å, which is averaged out in the structure that is given.", "Without a U, the gap in r²SCAN of a compound with moments on an open d shell can be several times too narrow.", "The ground state leaves out spin–orbit coupling, which is strong on Rh, and can change or remove the moments, and with them the order and any gap."]}, "run_times": {"this_property": ["r²SCAN single point with electric field gradients (22 atoms, 128 k-points, spin-polarised): 67 s on 16 vCPUs (AMD EPYC).", "r²SCAN single point (22 atoms, 128 k-points, spin-polarised): 67 s on 16 vCPUs (AMD EPYC).", "Together these used 36 vCPU-minutes."]}}